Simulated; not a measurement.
{"formula": "Mg2TiRh5B2", "space_group": "P4/mbm", "property": "optical response and colour of a metal", "method": {"name": "r²SCAN", "program": "dft", "known_error": "In our tests on 21 metals, its reflectance near 633 nm missed the measured one by 4 percentage points in the median, but by 19 to 28 in copper, TiN and AuAl₂, and in an earlier test by 38 in VN."}, "notes": ["The spectrum is that of independent particles, without local fields or spin–orbit coupling. The free electrons' damping isn't calculated, but taken as 0.1 eV. The transitions between bands are smeared by 0.1 eV, and their lifetimes, which would smooth peaks and dips, are left out.", "A reflectance is a flat surface's at normal incidence, and the colour is that of its mirror reflection in daylight. They and ε are means over polarisations. The film is free-standing and has that mean ε, and the sunlight is AM1.5G. The sphere is far smaller than the wavelength, and a value for a range is a mean over photon energy. The dip is the lowest clear local minimum from 390 to 750 nm, and its place is only rough.", "The lowest plasmon is taken as the first energy at which ε₁ rises through zero with an ε₂ under 2, or under 5 if that zero is sharp. The strongest peak of energy loss can lie far higher. Over 8 eV ε₁ often grazes zero, so the plasmon can be many eV wide, and another zero could have counted. Its energy hasn't been tested against measurement."], "structure": {"cell": {"a": 9.388, "c": 2.936}, "sites": [["Mg", "4g", 0.1764, 0.6764, 0], ["Ti", "2a", 0, 0, 0], ["Rh", "2c", 0, 0.5, 0.5], ["Rh", "8j", 0.071, 0.2163, 0.5], ["B", "4g", 0.3764, 0.8764, 0]], "relaxed_in": "r²SCAN", "starting_structure": "a calculated one from the Materials Cloud three-dimensional crystals database, as copied in the data set Massive Atomic Diversity"}, "values": {"unscreened_plasma_energy_of_free_electrons_eV": 3.51, "least_unscreened_plasma_energy_over_polarisations_eV": 2.91, "polarisation_of_plasmon_and_onset": "along c", "lowest_plasmon_eV": 16.68, "interband_onset_eV": null, "reflectance_percent": {"450 nm": 51, "550 nm": 48, "633 nm": 46, "650 nm": 46}, "permittivity_at_633_nm": {"ε1": 6.8, "ε2": 17}, "dip_in_reflectance": {"wavelength_nm": 670, "reflectance_percent": 46}, "interband_ε2": {"0.5 eV": 86, "0.75 eV": 43, "1 eV": 24, "1.25 eV": 20, "1.5 eV": 18, "2 eV": 17, "3 eV": 17, "5 eV": 9.1}, "colour_CIELAB": {"L*": 75, "a*": -2, "b*": -3, "C*": 4}, "sunlight_absorbed_by_an_opaque_piece_percent": 46, "daylight_through_a_10_nm_film_percent": 23, "width_of_hyperbolic_range_eV": 0.0, "absorption_of_a_small_sphere_in_water_um2_per_um3": {"400 to 700 nm": 12, "700 to 1350 nm": 6.5}, "mean_interband_ε2_from_800_to_2500_nm": 33}, "ground_state": {"method": "r²SCAN", "program": "dft", "energy_above_hull_meV_per_atom": 2, "magnetic_order": "none"}, "notes_on_the_results": {"notes": ["The free electrons' plasma energy is 3.51 eV (2.9 across c and 4.5 along c). The plasmon is given for light polarised along c, where the crystal conducts best. That polarisation's ε₁ first rises through zero at 1.65 eV, but with an ε₂ of 12 that is too damped to count as a plasmon. The lowest zero that is sharp, or has little loss, is the plasmon at 16.68 eV.", "Up to 8 eV, the mean ε₂ of the transitions between bands has a local peak of 21 at 2.5 eV. For light polarised along c, the ε₂ of the transitions between bands is already over 1 at 0.3 eV, the lowest energy that is looked at, so no onset is given. A clear window, in which it stays under 1 just above the plasmon, is looked for only where the plasmon lies under 5 eV.", "At 633 nm, depending on the polarisation, it reflects 49% across c and 40% along c, a contrast of 9 points.", "The absorption of a small sphere of it in water has no strong, clear peak between 0.5 and 5 eV, but rises to 58 μm² per μm³ by 5 eV. The sphere's plasmon needs ε₁ near −3.5 and a small ε₂.", "From 1.05 eV to 1.65 eV, ε₁ is negative for one polarisation and positive for another, and that is the widest of several such stretches. But to count as hyperbolic it has to be larger in size than ε₂ in both, and no such range is 0.05 eV wide. Within that stretch it comes nearest at 1.40 eV, where ε is 6.4 + 22i across c and −7.4 + 15i along c."]}, "run_times": {"this_property": ["r²SCAN single point with independent-particle optics (20 atoms, 256 k-points, 142 empty bands): 69 min on 4 vCPUs (AMD EPYC)."]}}